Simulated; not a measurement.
{"formula": "YPt2Ge2", "space_group": "P4/nmm", "property": "surface energy and work function", "of": {"face": "(1 1 2)", "termination": "PtGe, with Y2Pt2Ge2 at 0.63 Å beneath it as cut"}, "method": {"name": "r²SCAN on a slab", "program": "dft", "known_error": "In our r²SCAN tests, work functions were 0.2 eV too low on average and up to 0.7 (37 faces of 16 crystals), and five elements' mean surface energies within 21% of measurement; compounds' are untested."}, "notes": ["The surface stress is rough: in our test on one face of a metal, it went from 0.8 to 1.9 N/m with the mesh and the thickness.", "The cut breaks 11.3 Pt–Ge (2.49 to 2.52 Å), 11.3 Y–Ge (3.25 to 3.30 Å), 11.3 Y–Pt (3.28 to 3.29 Å) and 2.8 Pt–Pt (3.03 Å) bonds per nm², for the two new faces together.", "The slab is bare and stoichiometric. A learned potential (PET-OMat) chose its cut and starting positions, from which r²SCAN relaxed it. A reconstruction may have been missed, and no other thickness was tried.", "The values leave out spin–orbit coupling."], "values": {"surface_energy_J_per_m2": 0.98, "work_function_eV": 4.24, "tensile_surface_stress_averaged_over_directions_N_per_m": 1.8, "outer_atoms_move_out_from_slab_middle_A": {"Ge": 0.0, "Pt": -0.39}}, "structure": {"origin_choice": 2, "cell": {"a": 4.289, "c": 10.019}, "sites": [["Y", "2c", 0.25, 0.25, 0.2496], ["Pt", "2a", 0.75, 0.25, 0], ["Pt", "2c", 0.25, 0.25, 0.6258], ["Ge", "2b", 0.75, 0.25, 0.5], ["Ge", "2c", 0.25, 0.25, 0.8674]], "relaxed_in": "r²SCAN", "starting_structure": "a calculated one from the Open Quantum Materials Database", "slab": {"atoms": 50, "thickness_A": 13.0, "surface_cell": {"a": 6.07, "b": 11.71, "gamma": 90.0}}}, "ground_state": {"method": "r²SCAN", "program": "dft", "energy_above_hull_meV_per_atom": 16, "magnetic_order": "none"}, "notes_on_the_results": {"notes": ["The remaining notes are on the crystal's structure and ground state.", "The crystal lies 16 meV per atom above another structure of this formula, one built by analogy with a form of LaPt₂Ge₂, in space group P2_1/c."]}, "run_times": {"this_property": ["The learned potential PET-OMat, first guess at the structure, which DFT may not use (10 atoms): 9 s on 4 vCPUs (AMD EPYC).", "The learned potential PET-OMat, screening and relaxations of candidate slabs, 3 runs (at most 112 atoms): from 33 s (1 face) to 3.6 min (13 faces) on 16 vCPUs (AMD EPYC), summing to 4.9 min.", "r²SCAN relaxation in a fixed cell, 4 runs (cell with vacuum): from 31 s (20 atoms, 81 k-points, 5 steps) to 3.5 min (50 atoms, 24 k-points, 7 steps) on 16 vCPUs (Intel Xeon), summing to 5.5 min.", "r²SCAN single point, 7 runs: from 11 s (10 atoms, 1,183 k-points) to 2.0 min (50 atoms, 45 k-points, cell with vacuum) on 16 vCPUs, summing to 5.2 min.", "Together these used 4.2 vCPU-hours.", "These runs were for 4 cuts of its faces together."]}}